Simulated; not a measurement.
{"formula": "RaAc2PdO5", "space_group": "P4/mbm", "property": "refractive index and optical absorption", "method": {"name": "r²SCAN by independent particles, moved to HSE06's gap, without excitons, local fields, phonons or spin–orbit coupling", "program": "dft", "known_error": "In our tests on 54 crystals with direct gaps over 1.2 eV, it missed the refractive index measured below the gap by 3% on average, while Abbe numbers were about a quarter too high, and absorption near the edge was often only half the measured."}, "notes": ["If this gap lies between the filled and the empty d levels of Pd, excitations within that shell can absorb light far below it.", "The onsets share the error of HSE06's gap. We have no test on such crystals, and in our tests on nine compounds of Pd, Pt or Ir without moments, none an oxide, fluoride or chloride, HSE06 missed the measured gap by 0.3 eV on average, either way.", "Coordinates of k are in the reciprocal axes of the conventional cell.", "The remaining notes are on the crystal's structure and ground state.", "Nearly all the compounds of Ra from which the hull is built are copies of like elements' compounds, so a missing competing phase is likelier than usual.", "In our tests on compounds of Rh, Ir, Pd, Pt or Au with oxygen or a halogen, the gap in r²SCAN was typically 30 to 50% narrower than HSE06's, which may itself be too wide."], "values": {"refractive_index_at_long_wavelengths": 2.12, "electronic_permittivity": 4.5, "refractive_index_at_589_nm": 2.17, "refractive_index_at_589_nm_by_polarisation": {"across c": 2.15, "along c": 2.21}, "birefringence_at_long_wavelengths": 0.047, "birefringence_at_589_nm": 0.057, "abbe_number": 30, "onset_of_direct_absorption_at_1_per_μm_eV": 4.25, "onset_above_band_gap_eV": 0.01, "onset_of_direct_absorption_at_10_per_μm_eV": 4.45, "direct_absorption_at_589_nm_per_μm": 0, "efficiency_of_an_ideal_solar_cell_0.5_μm_thick_by_direct_absorption_percent": 0.0}, "structure": {"cell": {"a": 7.141, "c": 6.033}, "sites": [["Ra", "2a", 0, 0, 0], ["Pd", "2d", 0, 0.5, 0], ["Ac", "4h", 0.1748, 0.6748, 0.5], ["O", "2b", 0, 0, 0.5], ["O", "8k", 0.3614, 0.8614, 0.242]], "relaxed_in": "r²SCAN", "starting_structure": "a guess, made by putting other elements into another crystal's structure, with its cell estimated from like compounds, by learned potentials and a fit to DFT's volumes"}, "ground_state": {"method": "r²SCAN", "program": "dft", "energy_above_hull_meV_per_atom": 0, "magnetic_order": "none"}, "notes_on_the_results": {"notes": ["Every transition is moved up by 1.49 eV, which makes the least direct gap 4.25 eV, as in HSE06. That is also its band gap, to within 0.02 eV.", "The transition across r²SCAN's least direct gap, at a point near k = (0.25, 0.25, 0.5), is weak: its Kane energy 2|p|²/m is 0.17 eV, as a mean over polarisations (0.00 across c and 0.51 along c). The first transition at that point whose mean Kane energy is 1 eV or more lies 1.83 eV higher.", "Some polarisation reaches 1 per μm at 4.25 eV, and at 4.34 eV all of them do, a spread of 0.10 eV. By axis, it is first reached at 4.34 eV across c and 4.25 eV along c.", "Up to 11 eV, the mean ε₂, smoothed by 0.1 eV, has peaks of 1.7 at 4.6 eV, 4.9 at 6.0 eV, 5.4 at 7.1 eV and 5.5 at 9.9 eV."]}, "run_times": {"this_property": ["HSE06 single point with band energies (18 atoms, 36 k-points, bands at 6 k-points): 35 s on 32 vCPUs (Intel Xeon).", "r²SCAN single point with independent-particle optics, 2 runs (18 atoms, 48 k-points): 51 s (1 k-point for the optics, 99 empty bands) and 13 min (130 empty bands, k·p interpolation between the k-points) on 4 vCPUs (Intel Xeon).", "Together these used 73 vCPU-minutes."]}}